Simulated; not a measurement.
{"property": "binding energies and charge levels of a defect pair", "host": "bulk 2H-MoS₂", "formula": "MoS2", "space_group": "P6_3/mmc", "defect": "Nb on a site of Mo next to a vacancy of S", "symbol": "Nb_Mo–v_S", "method": "The defects' values and the gaps are calculated by DFT, and not measured. The main ones are the hybrid HSE06's, with r²SCAN's beside them where those were obtained. The program is the DFT code (and for some runs version 0.2.0), a plane-wave PAW code, at 420 eV, with one mean-value k-point in each supercell. In every functional the cell is held at the measured lattice, and the host's sites and the distances between them are r²SCAN's. At each charge r²SCAN relaxed many starts in the small cell (sites, bonds made or broken, spins and random moves), and the best of those in the main cell. HSE06 then relaxed the best few at the charges that might be stable, with further starts where a carrier might settle on one atom. Charged cells have Kumagai and Oba's correction (Phys. Rev. B 89, 195205), by our own code, with the static permittivity. Band edges are the perfect crystal's in the same functional, a hybrid's from a coarse mesh plus r²SCAN's change to a fine one, and they aren't shifted to the measured gap. As a check of the size, r²SCAN's lowest structures were relaxed again in the large cell. There is no spin–orbit coupling, dispersion term or vibrational energy. Each run's spin is collinear and fixed. Open shells with no net spin were tried only on dangling bonds in a covalent crystal, or where some moments had turned over by themselves. Holes on separate anions were mostly tried only with parallel spins, so their net spin is undecided.", "known_error": "Against 60 measured levels of pairs, most of them in Si and none a deep one in an oxide, this method's HSE06 missed by 0.09 eV on average and by at most 0.42, so close levels or spins may be in the wrong order, and 14 of the 60 came out metastable or at or beyond a band's edge. Against 18 measured binding energies HSE06 missed by 0.21 eV on average and by at most 0.74, nearly always binding too strongly. Other functionals' values weren't checked against measurements. Levels in wide-gap oxides and nitrides are probably less sure, since they move with the share of exact exchange. The large cell moved about 95% of r²SCAN's levels and bindings by 0.09 eV or less, though it tends to move a layered host's further. Searching 61 defects again, with three times the random moves, found a lower state in HSE06 for 5 of them, by 0.2 to 0.5 eV, and at 7 of 183 stable charges.", "definitions": "The two parts are nearest neighbours of their kinds of site, and an interstitial lies beside its partner or on an atom beside it. A binding energy is the separate parts' energy less the pair's, so it's positive where they attract. At a fixed charge the parts share it in the cheapest way that their counted states allow, which may leave a hole (h⁺) or an electron (e⁻) to the crystal. At a given Fermi level each has its own stable charge, and electrons come and go at that level. A neutral defect is the lowest of its neutral state and its charged ones with their carriers given to the crystal, at the band's edge or self-trapped. Each charge has the lowest sites, shape and spin that were found for it, so a level may join states on unlike sites. Levels are thermodynamic. Stable charges, structures and unlabelled values are HSE06's. A level at or just beyond an edge is of a localised state, and may lie inside the real gap, above all where HSE06's is too narrow. Another functional's values are for the same charges, from its own valence band, and may lie outside its own gap. They're left out where no such state was obtained in it, or its lowest isn't counted. A state isn't counted if a carrier has over 30% of its weight spread on the far half of the atoms, so shallow, hydrogen-like levels are missing, and such a donor or acceptor shows as charged across the gap. Nor is one in which the host breaks down at an extreme charge, by joining its anions with more holes than the parts bring or by further atoms leaving their sites, though most that have a milder charge's shape do count, as do most pairs with v_O at +2. Such states weren't searched in full. A state's energy is its cell's less the perfect cell's, with its electrons exchanged at the valence band's top and no reservoir for its atoms. Its nearest atoms are in Å from its middle. An atom's moment is the spin in its share of the cell, which can be a neighbour's dangling bond's. A small v is a vacancy.", "notes_with_values_in_HSE06_unless_they_name_another_method": ["Some of these results are doubtful; see the notes after them."], "band_gap_eV": {"HSE06": 1.44, "r2SCAN": 1.0}, "binding_energies": {"at_fixed_charge": [{"reaction": "Nb_Mo(-1) + v_S(0) + h⁺ → Nb_Mo–v_S(0)", "binding_eV": {"HSE06": 0.1}}, {"reaction": "Nb_Mo(-1) + v_S(0) → Nb_Mo–v_S(-1)", "binding_eV": {"HSE06": 0.08, "r2SCAN": 0.06, "r2SCAN_in_the_large_cell": 0.05}}, {"reaction": "Nb_Mo(-1) + v_S(-1) → Nb_Mo–v_S(-2)", "binding_eV": {"HSE06": -0.46, "r2SCAN": -0.44, "r2SCAN_in_the_large_cell": -0.41}}], "by_fermi_level_in_HSE06": [{"fermi_level": "the valence band's top", "reaction": "Nb_Mo(-1) + v_S(0) → Nb_Mo–v_S(0) + e⁻", "binding_eV": {"HSE06": 0.1}}, {"fermi_level": "mid-gap", "reaction": "Nb_Mo(-1) + v_S(0) → Nb_Mo–v_S(-1)", "binding_eV": {"HSE06": 0.08}}, {"fermi_level": "the conduction band's bottom", "reaction": "Nb_Mo(-1) + v_S(-2) → Nb_Mo–v_S(-2) + e⁻", "binding_eV": {"HSE06": -0.48}}], "between_neutral_defects_in_HSE06": {"binding_eV": {"HSE06": 0.1}, "with_their_carriers_in_the_crystal": ["Nb_Mo(-1)"]}, "further_apart_in_r2SCAN": {"charge": -1, "about": "Some pairings beyond nearest neighbours, on the nearest pair's kinds of site, each relaxed once at its spin, with no search. A negative energy means that it's bound more strongly.", "pairings": [{"sites_apart_Å": 3.98, "energy_above_the_nearest_pair_eV": {"r2SCAN": 0.03}}, {"sites_apart_Å": 4.61, "energy_above_the_nearest_pair_eV": {"r2SCAN": 0.07}}, {"sites_apart_Å": 5.08, "energy_above_the_nearest_pair_eV": {"r2SCAN": 0.04}}, {"sites_apart_Å": 5.08, "energy_above_the_nearest_pair_eV": {"r2SCAN": 0.05}}, {"sites_apart_Å": 5.08, "energy_above_the_nearest_pair_eV": {"r2SCAN": 0.06}}]}}, "stable_charges_in_HSE06": [0, -1, -2], "charge_transition_levels": [{"transition": "(0/-1)", "above_valence_band_eV": {"HSE06": 0.02}, "below_conduction_band_in_HSE06_eV": 1.42}, {"transition": "(-1/-2)", "above_valence_band_eV": {"HSE06": 1.32, "r2SCAN": 1.13, "r2SCAN_in_the_large_cell": 1.06}, "below_conduction_band_in_HSE06_eV": 0.11}], "parts_alone": {"Nb_Mo": {"stable_charges_in_HSE06": [-1], "charge_transition_levels": []}, "v_S": {"stable_charges_in_HSE06": [0, -1, -2], "charge_transition_levels": [{"transition": "(0/-1)", "above_valence_band_eV": {"HSE06": 0.78, "r2SCAN": 0.63, "r2SCAN_in_the_large_cell": 0.61}, "below_conduction_band_in_HSE06_eV": 0.66}, {"transition": "(-1/-2)", "above_valence_band_eV": {"HSE06": 1.41, "r2SCAN": 1.2, "r2SCAN_in_the_large_cell": 1.13}, "below_conduction_band_in_HSE06_eV": 0.02}]}}, "states": [{"method": "HSE06", "charge": 0, "stable_for_fermi_levels_eV": [0.0, 0.02], "net_spin_μB": 1, "structure": "One Nb lies on a 6-fold site of Mo, with 5 S at 2.40 to 2.41 Å. A 3-fold site of S is empty, 2.43 Å from the Nb. Its largest moments, in μB, are 0.31 on Mo, 0.30 on Mo and 0.16 on Nb.", "energy_eV": {"HSE06": 1308.43}, "of_which_Kumagai_Oba_correction_eV": 0, "nearest_atoms": ["Nb 0.00 -0.92 0.79", "S 0.00 0.96 2.28", "S 1.60 -1.85 2.33", "S -1.60 -1.85 2.33", "S 1.59 -1.81 -0.79", "S -1.60 -1.81 -0.79", "Mo 1.60 1.87 0.80", "Mo -1.60 1.87 0.80", "S 3.12 0.93 -0.76", "S -3.12 0.93 -0.76", "S 1.56 3.63 -0.77", "S -1.56 3.63 -0.77", "Mo -3.16 -0.88 0.77", "Mo 3.16 -0.88 0.77", "Mo 1.59 -3.66 0.75", "Mo -1.59 -3.66 0.75"]}, {"method": "HSE06", "charge": -1, "stable_for_fermi_levels_eV": [0.02, 1.32], "net_spin_μB": 0, "structure": "One Nb lies on a 6-fold site of Mo, with 5 S at 2.41 to 2.43 Å and 2 Mo at 3.10 Å. A 3-fold site of S is empty, 2.37 Å from the Nb.", "energy_eV": {"HSE06": 1308.447}, "of_which_Kumagai_Oba_correction_eV": 0.231, "nearest_atoms": ["Nb 0.00 -0.88 0.79", "Mo 1.54 1.80 0.81", "S 0.00 0.92 2.38", "Mo -1.54 1.80 0.82", "S 1.59 -1.87 2.32", "S -1.59 -1.87 2.32", "S 1.59 -1.82 -0.79", "S -1.59 -1.82 -0.78", "S 3.09 0.89 -0.76", "S -3.09 0.89 -0.76", "S 1.54 3.58 -0.77", "S -1.54 3.58 -0.76", "Mo 3.16 -0.92 0.77", "Mo -3.16 -0.92 0.77", "Mo 1.58 -3.69 0.75", "Mo -1.59 -3.69 0.75"], "next_state_found": {"method": "HSE06", "higher_by_eV": {"HSE06": 0.5}, "net_spin_μB": 2, "structure": "One Nb lies on a 6-fold site of Mo, with 5 S at 2.40 to 2.42 Å. A 3-fold site of S is empty, 2.40 Å from the Nb. Its largest moments, in μB, are 0.87 on Mo, 0.87 on Mo and 0.16 on Nb."}}, {"method": "HSE06", "charge": -2, "stable_for_fermi_levels_eV": [1.32, 1.44], "net_spin_μB": 1, "structure": "One Nb lies on a 6-fold site of Mo, with 5 S at 2.41 to 2.43 Å and 2 Mo at 3.09 Å. A 3-fold site of S is empty, 2.34 Å from the Nb. Its largest moments, in μB, are 0.59 on Mo and 0.58 on Mo.", "energy_eV": {"HSE06": 1309.77}, "of_which_Kumagai_Oba_correction_eV": 0.728, "nearest_atoms": ["Nb 0.75 0.44 -0.78", "S -0.80 -0.46 -2.39", "S 2.42 -0.43 -2.32", "S 0.84 2.31 -2.32", "S 2.38 -0.46 0.78", "S 0.79 2.29 0.79", "Mo -0.73 -2.27 -0.86", "Mo -2.33 0.51 -0.86", "S -2.29 -3.11 0.73", "S -3.85 -0.43 0.74", "S 0.80 -3.12 0.75", "S -2.30 2.26 0.75", "Mo 2.41 -2.27 -0.78", "Mo -0.77 3.23 -0.78", "Mo 2.41 3.23 -0.75", "Mo 4.00 0.47 -0.75"]}, {"method": "HSE06", "charge": -3, "stable_for_fermi_levels_eV": null, "net_spin_μB": 0, "structure": "One Nb lies on a 6-fold site of Mo, with 5 S at 2.40 to 2.44 Å and 2 Mo at 3.03 to 3.05 Å. A 3-fold site of S is empty, 2.28 Å from the Nb.", "energy_eV": {"HSE06": 1311.943}, "of_which_Kumagai_Oba_correction_eV": 1.452}], "search": {"charges_tried": [-3, -2, -1, 0, 1], "r2SCAN_relaxations_in_the_small_cell": 206, "r2SCAN_relaxations_in_the_main_cell": 9, "HSE06_relaxations": 5}, "host_crystal": {"lattice": "measured (Physical Review B 65, 0921051, 2002), with the atoms relaxed in r²SCAN", "primitive_cell_Å": ["3.1690 0.0000 0.0000", "-1.5845 2.7444 0.0000", "0.0000 0.0000 12.3240"], "atoms_Å": ["Mo 0.0000 1.8296 3.0810", "Mo 1.5845 0.9148 9.2430", "S 0.0000 1.8296 7.6898", "S 1.5845 0.9148 4.6342", "S 1.5845 0.9148 1.5278", "S 0.0000 1.8296 10.7962"], "static_permittivity_in_r2SCAN_xx_yy_zz": [14.9, 14.9, 6.0], "supercells": {"small": {"atoms": 72, "nearest_image_Å": 11}, "main": {"atoms": 120, "nearest_image_Å": 12.7, "matrix": [[4, 0, 0], [0, -1, -1], [3, 5, 0]], "k_point": [0.23, 0.27, 0.25]}, "large": {"atoms": 240, "nearest_image_Å": 17.6}}}, "notes_on_the_results": {"notes_with_values_in_HSE06_unless_they_name_another_method": ["Nb_Mo(0) has a state whose carrier is too diffuse for this cell (33% of it is on the far half of the atoms), which isn't counted. As the cell gives it, it would be stable by up to 0.09 eV, so a level near that band may be missing."]}, "run_times": ["search of many r²SCAN relaxations, four at a time, in the small cell, 10 runs (71 to 72 atoms): 810 to 1,608 s each on 16 vCPUs (AMD EPYC).", "r²SCAN relaxation, in the main cell, 16 runs: 51 to 155 s each on 8 vCPUs (AMD EPYC).", "HSE06 band edges, in the primitive cell (6 atoms): 14 s on 32 vCPUs (AMD EPYC).", "r²SCAN band edges, in the primitive cell, 2 runs (6 atoms): 10 s each on 32 vCPUs (AMD EPYC).", "HSE06 relaxation, in the main cell, 6 runs: 6 to 15 s each on one H100.", "r²SCAN relaxation, in the large cell: 50 s on 32 vCPUs (AMD EPYC).", "r²SCAN relaxation, in the large cell, 2 runs: 6 to 9 s each on one H100."]}